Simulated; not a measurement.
{"formula": "Cd", "space_group": "P6_3/mmc", "property": "the elastic constants, and the bulk, shear and Young's moduli, in HSE06+D3", "method": {"name": "small strains in HSE06, starting from the crystal as relaxed in HSE06+D3", "program": "dft", "run_in": "HSE06+D3", "as_run": ["The DFT code strained the relaxed crystal in HSE06+D3. Its stresses are corrected for a coarse k-mesh by runs of r²SCAN+rVV10. r²SCAN has next to no gap there, so that correction is rough."], "by_quantity": ["bulk modulus: HSE06+D3, Hill's mean"], "in_general": "The crystal is relaxed in HSE06, with D3 dispersion if its ground state is in HSE06+D3 or has layers, chains or molecules, and strained slightly along each independent direction, in its magnetic order. Each cell's atoms are relaxed on a coarse k-mesh, and r²SCAN's change of stress on a fine one corrects for that, except in magnetic, correlated or nearly gapless insulators. The moduli are Hill's means at 0 K. The DFT code relaxes the crystal and each strained cell's atoms, and gives the stresses. Our own scripts combine them and fit the constants."}, "caution": "Some of these results are doubtful; see the notes after them.", "values": {"bulk_modulus_in_HSE06+D3_in_GPa": 64, "shear_modulus_in_HSE06+D3_in_GPa": 36, "Young's_modulus_in_HSE06+D3_in_GPa": 90}, "structure": {"cell": {"a": 2.96, "c": 5.39}, "sites": [["Cd", "2c", "1/3", "2/3", 0.25]], "relaxed_in": "HSE06+D3", "starting_structure": "a measured one from the Crystallography Open Database"}, "notes_on_the_results": {"notes": ["The DFT code strained the relaxed crystal in HSE06+D3. Its stresses are corrected for a coarse k-mesh by runs of r²SCAN+rVV10. r²SCAN has next to no gap there, so that correction is rough.", "Elastic constants in GPa (atoms relaxed under strains of about 2%, x along a and y in the plane of a and b): C₁₁ = 145, C₁₂ = 42.7, C₁₃ = 43.4, C₃₃ = 67.8, C₄₄ = 30.6.", "A polycrystal, by Hill's mean: bulk modulus 64.2 GPa, shear modulus 35.6 GPa, Young's modulus 90.0 GPa, Poisson's ratio 0.27.", "With 1,800 k-points on the coarse mesh in place of 1,352, the bulk and shear moduli are 63.1 and 33.0 GPa, and single strains' stiffnesses move by up to 26%.", "Held at the hybrid's lattice and not its own, and with its atoms relaxed, r²SCAN+rVV10 gives a bulk modulus of 69.6 GPa and a shear modulus of 29.0 GPa."], "on_the_method": {"caveats": ["With 1,800 k-points on the coarse mesh in place of 1,352, the bulk and shear moduli are 63.1 and 33.0 GPa, and single strains' stiffnesses move by up to 26%."]}}, "run_times": {"this_calculation": ["r²SCAN+rVV10 relaxation in a fixed cell for the elastic constants, 5 runs (2 atoms, 11,760 k-points): from 4 s (1 step) to 33 s (2 steps) on 16 vCPUs, summing to 75 s.", "HSE06+D3 relaxation in a fixed cell for the elastic constants, 4 runs (2 atoms, 1,352 k-points, 1 step): 26 to 71 s each on 16 vCPUs, summing to 3.3 min.", "r²SCAN+rVV10 single point for the elastic constants, 10 runs (2 atoms): from 2 s (1,352 k-points) to 11 s (1,800 k-points) on 4 vCPUs, summing to 57 s.", "r²SCAN+rVV10 single point for the elastic constants, 2 runs (2 atoms, 11,760 k-points): 14 to 18 s each on 16 vCPUs (Intel Xeon).", "HSE06+D3 single point for the elastic constants, 4 runs (2 atoms, 1,800 k-points): 40 s to 3.0 min each on 16 vCPUs (Intel Xeon), summing to 7.3 min.", "Together these used 3.4 vCPU-hours."]}}